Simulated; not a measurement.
{"formula": "NaNbOBr4", "space_group": "C2", "property": "relaxed structure and formation energy", "method": {"name": "r²SCAN+rVV10", "program": "dft", "known_error": "On layered crystals in our tests, it missed measured formation enthalpies by 0.08 eV per atom and volumes by 1.9% on average. Its competing phases and elements may have used any of our builds. Put on one zero, their energies agreed within 0.13 meV per atom in nine of ten, but about one magnetic run in fifty ended in another state."}, "notes": ["A learned potential took the relaxation's first steps, and DFT finished it. No distortion of lower symmetry was looked for, except any that an order of spins or orbitals brings, so the crystal may be unstable against one.", "The hull is built from a list of measured and predicted phases of these elements, in the same method. Most of those were relaxed by a learned potential and then loosely by DFT, which in a few left the potential's cell as it was.", "In our tests the cohesive energies of 22 transition metals missed by 0.4 eV per atom on average, and a compound carries its elements' errors in proportion.", "A label such as Br1 counts that element's sites, in the structure's order.", "The formation energy is relative to bcc Na, bcc Nb, O₂ molecules and solid Br₂.", "Our list of phases has no other structure of this formula, so none was compared.", "The gap of a halide in r²SCAN+rVV10 is typically 25 to 35% too narrow, by our tests."], "structure": {"cell": {"a": 13.298, "b": 3.926, "c": 7.221, "beta": 106.86}, "sites": [["Na", "2a", 0, 0, 0], ["Nb", "2b", 0, 0.4455, 0.5], ["O", "2b", 0, 0.9939, 0.5], ["Br", "4c", 0.1362, 0.5049, 0.3142], ["Br", "4c", 0.1437, 0.5073, 0.8199]], "relaxed_in": "r²SCAN+rVV10", "before_relaxation": {"source": "a calculated one from the Open Quantum Materials Database", "space_group": "C2", "cell": {"a": 13.701, "b": 4.016, "c": 7.32, "beta": 107}, "sites": [["Na", "2a", 0, 0, 0], ["Nb", "2b", 0, 0.4462, 0.5], ["O", "2b", 0, 0.9985, 0.5], ["Br", "4c", 0.1322, 0.509, 0.3137], ["Br", "4c", 0.1411, 0.5108, 0.8177]]}}, "values": {"formation_energy_eV_per_atom": -1.611, "energy_above_hull_meV_per_atom": 23, "cohesive_energy_eV_per_atom": 3.99, "band_gap_eV": 1.87, "gap_is_direct": false, "least_direct_gap_eV": 1.94, "density_g_per_cm3": 4.16, "volume_Å3_per_atom": 25.77, "magnetic_order": "none", "dimensions_of_bonding": 2, "is_polar": true, "nearest_neighbours_Å": {"Nb–O": 1.77, "Nb–Br": 2.55, "Na–Br": 3.13}, "neighbours": {"Na": "8 Br at 3.13 to 3.28 Å [NaBr₈ cube]", "Nb": "2 O at 1.77 and 2.15 Å (180° apart) and 4 Br (2 at 2.55 and 2 at 2.56 Å) [NbO₂Br₄ octahedron, uneven bonds, angles 85 to 95°]", "O": "2 Nb at 1.77 and 2.15 Å (180° apart)", "Br1": "1 Nb at 2.56 Å and 2 Na at 3.13 and 3.16 Å", "Br2": "1 Nb at 2.55 Å and 2 Na at 3.24 and 3.28 Å"}, "shortest_distances_of_other_pairs_Å": {"Na–O": 3.61, "Na–Na": 3.93, "Nb–Nb": 3.93}, "lowest_mixture_of_other_formulas": [{"formula": "NbOBr3", "space_group": "P-42_1m", "share_of_atoms": 0.714, "formation_energy_eV_per_atom": -1.568, "structure_is_from": "the Materials Project"}, {"formula": "NaBr", "space_group": "Fm-3m", "share_of_atoms": 0.286, "formation_energy_eV_per_atom": -1.8, "structure_is_from": "the Materials Project"}], "energy_above_that_mixture_meV_per_atom": 23}, "notes_on_the_results": {"notes": ["Through its 8 Br, Na shares faces with 2 Na, and edges with 4 Nb. Through its 2 O and 4 Br, Nb shares edges with 4 Na, and corners with 2 Nb (Nb–O–Nb 180°).", "The strongest bonds, judged by their lengths, form layers, and the shortest contact between those is Br–Br at 3.79 Å.", "No moments survive from a start with parallel spins.", "The band gap is indirect, from the zone-boundary point k = (0.5, 0.5, 0) to the zone-boundary point k = (1, 0, 0). The least direct gap lies at a point near k = (0.64, 0, 0.03). Here k is in the reciprocal axes of the conventional cell."]}, "run_times": {"relaxation_and_ground_state": ["The learned potential PET-MAD, first guess at the structure, which DFT may not use (7 atoms): 11 s on 4 vCPUs (AMD EPYC).", "r²SCAN+rVV10 single point (7 atoms, 60 k-points, spin-polarised): 20 s on 4 vCPUs (Intel Xeon).", "r²SCAN+rVV10 relaxation (7 atoms, 60 k-points, 9 steps): 41 s on 4 vCPUs (Intel Xeon).", "r²SCAN+rVV10 relaxation (7 atoms, 225 k-points, 2 steps): 10 s on 16 vCPUs (Intel Xeon).", "r²SCAN+rVV10 single point with band energies, 4 runs (7 atoms, 60 k-points): from 11 s (bands at 11 k-points) to 30 s (bands at 87 k-points) on 4 vCPUs (Intel Xeon), summing to 74 s.", "Together these used 12 vCPU-minutes."]}}